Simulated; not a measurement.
{"formula": "C10H6Cl6CuN2", "space_group": "C2/c", "property": "Bader charges", "method": {"name": "r²SCAN+rVV10, with Bader's analysis of the density", "program": "our DFT code", "known_error": "In our tests on over 100 crystals, our DFT code's and VASP's mean charges of an element differed by 0.01 e in the median, and by about 0.3 e at most, in perchlorates, where our DFT code's match a calculation with all the electrons."}, "notes": ["Sites are numbered by element in the order of the structure's list, and are given only where an element's atoms differ by 0.05 e or more.", "A Bader charge is not an oxidation state: in a salt it's usually smaller, and in an alloy it also counts how the atoms share the space.", "Our own script averages the atoms' charges, and gives any maximum of the density on a bond between two like atoms of a non-metal or metalloid to those atoms.", "The remaining notes are on the crystal's structure and ground state.", "r²SCAN binds monovalent Cu in halides too weakly against divalent Cu and the metal, by 0.3 to 0.5 eV for each Cu atom in our tests against measurement. So it makes the real CuCl, CuBr and CuI unstable, and halides with less Cu too stable.", "Without a U, the gap in r²SCAN+rVV10 of a compound with moments on an open d shell can be several times too narrow.", "r²SCAN+rVV10 can choose the wrong magnetic order, or give one to a crystal that really has none."], "structure": {"cell": {"a": 7.9, "b": 12.452, "c": 14.493, "beta": 92.27}, "sites": [["Cu", "4e", 0, 0.2015, 0.25], ["C", "8f", 0.0008, 0.2504, 0.5755], ["C", "8f", 0.0562, 0.3144, 0.0774], ["C", "8f", 0.0662, 0.3289, 0.9829], ["C", "8f", 0.0778, 0.162, 0.5367], ["C", "8f", 0.0855, 0.1536, 0.4418], ["N", "8f", 0.0173, 0.2289, 0.3856], ["H", "8f", 0.0067, 0.2588, 0.8505], ["H", "8f", 0.1269, 0.3993, 0.9555], ["H", "8f", 0.1465, 0.0868, 0.4088], ["Cl", "8f", 0.1389, 0.4096, 0.1522], ["Cl", "8f", 0.1621, 0.0619, 0.6068], ["Cl", "8f", 0.235, 0.3591, 0.7572]], "relaxed_in": "r²SCAN+rVV10", "starting_structure": "a measured one from the Crystallography Open Database"}, "values": {"mean_charges_e": {"Cu": 1.03, "C": 0.27, "N": -1.3, "H": 0.14, "Cl": -0.33}, "charges_of_unlike_sites_e": {"C1": 0.03, "C2": 0.66, "C3": 0.04, "C4": 0.07, "C5": 0.57, "Cl1": -0.18, "Cl2": -0.2, "Cl3": -0.62}, "mean_basin_volumes_Å3": {"Cu": 12.4, "C": 9.8, "N": 12.2, "H": 5.8, "Cl": 30.3}}, "ground_state": {"method": "r²SCAN+rVV10", "program": "our DFT code", "energy_above_hull_meV_per_atom": 234, "magnetic_order": "antiferromagnetic"}, "notes_on_the_results": {"notes": ["The remaining notes are on the crystal's structure and ground state.", "Its volume ends 5% smaller than in the measured structure from which it began. The calculation leaves out thermal and zero-point expansion."]}, "run_times": {"this_property": ["Our DFT code, r²SCAN+rVV10 single point with Bader charges (100 atoms, 40 k-points, spin-polarised): 6.4 min on 16 vCPUs (Intel Xeon)."]}}